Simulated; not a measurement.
{"formula": "Ca2Ru2GeSi", "space_group": "P4mm", "property": "electric field gradients and quadrupole couplings", "method": {"name": "r²SCAN", "program": "dft", "known_error": "In our tests on 74 crystals, 83 quadrupole couplings of various elements lay typically 10% from the measured ones, and within 25% four times in five, though small ones can be far off."}, "notes": ["The gradients are for atoms at rest. Vzz is the tensor's principal value of largest size. A coupling is the size of eQVzz/h, for the isotope's tabulated quadrupole moment Q (Stone, IAEA, INDC(NDS)-0833, 2021). A site's number counts its element's sites in the structure's order."], "caution": "Some of these results are doubtful; see the notes after them.", "structure": {"cell": {"a": 4.282, "c": 6.645}, "sites": [["Ca", "1a", 0, 0, 0], ["Ca", "1b", 0.5, 0.5, 0.3661], ["Ru", "2c", 0.5, 0, 0.6868], ["Ge", "1a", 0, 0, 0.4971], ["Si", "1b", 0.5, 0.5, 0.8485]], "relaxed_in": "r²SCAN", "starting_structure": "a calculated one from the Open Quantum Materials Database"}, "values": {"sites": {"Ca1": {"Vzz_1e21_V_per_m2": -1.39, "asymmetry": 0.0, "Vzz_axis": "along c (towards a neighbouring Ge)", "isotope": "43Ca", "quadrupole_coupling_size_MHz": 1.37, "highest_NQR_line_MHz": 0.293}, "Ca2": {"Vzz_1e21_V_per_m2": -1.43, "asymmetry": 0.0, "Vzz_axis": "along c (towards a neighbouring Si)", "isotope": "43Ca", "quadrupole_coupling_size_MHz": 1.41, "highest_NQR_line_MHz": 0.303}, "Ru": {"Vzz_1e21_V_per_m2": 9.08, "asymmetry": 0.16, "isotope": "101Ru", "quadrupole_coupling_size_MHz": 101, "highest_NQR_line_MHz": 30.1}, "Ge": {"Vzz_1e21_V_per_m2": 0.01}, "Si": {"Vzz_1e21_V_per_m2": 1.57, "asymmetry": 0.0}}}, "ground_state": {"method": "r²SCAN", "program": "dft", "energy_above_hull_meV_per_atom": 0, "magnetic_order": "none"}, "notes_on_the_results": {"notes": ["At Ru, Ge and Si, a coarser mesh of k-points may change the gradient by up to a quarter, or by 0.04 × 10²¹ V/m² where it is small.", "At Ge the asymmetry comes out as 0.00, and 73Ge's coupling and highest NQR line as 0.029 and 0.005 MHz. Only Vzz is given as a value, and it shows only that the gradient is near zero, since in a metal so small a one may be mostly the k-mesh's noise."]}, "run_times": {"this_property": ["r²SCAN single point with electric field gradients (6 atoms, 3,136 k-points): 20 s on 16 vCPUs (AMD EPYC).", "r²SCAN single point with electric field gradients (6 atoms, 1,536 k-points): 29 s on 4 vCPUs (AMD EPYC).", "Together these used 7.3 vCPU-minutes."]}}